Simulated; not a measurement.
{"formula": "AlTi7N8", "space_group": "Fm-3m", "property": "surface energy and work function", "of": {"face": "(1 1 1)", "terminations": ["half a plane of Ti, with 4 N at 1.24 Å beneath it as cut", "half a plane of Ti, with 4 N at 1.24 Å beneath it as cut"]}, "method": {"name": "r²SCAN on a slab", "program": "dft", "known_error": "In our r²SCAN tests, work functions were 0.2 eV too low on average and up to 0.7 (37 faces of 16 crystals), and five elements' mean surface energies within 21% of measurement; compounds' are untested."}, "notes": ["The surface stress is rough: in our test on one face of a metal, it went from 0.8 to 1.9 N/m with the mesh and the thickness.", "The cut leaves half of one plane on each side, and a face that ends in a whole plane can have very different values.", "The slab's two sides end in the same planes, but their atoms may lie differently, so its energy and stress are their means, and any pair of numbers has one for each.", "The slab is bare and stoichiometric. A learned potential (PET-OMat) chose its cut and starting positions, from which r²SCAN relaxed it, with its middle held. A reconstruction may have been missed, and no other thickness was tried."], "values": {"mean_surface_energy_J_per_m2": 3.37, "work_function_eV": [3.75, 3.78], "mean_tensile_surface_stress_averaged_over_directions_N_per_m": -0.2, "outer_atoms_move_out_from_slab_middle_A": [{"Ti": -0.27}, {"Ti": -0.29}]}, "structure": {"cell": {"a": 8.427}, "sites": [["Al", "4a", 0, 0, 0], ["Ti", "4b", 0.5, 0.5, 0.5], ["Ti", "24d", 0, 0.25, 0.25], ["N", "8c", 0.25, 0.25, 0.25], ["N", "24e", 0.2422, 0, 0]], "relaxed_in": "r²SCAN", "starting_structure": "an ordered model of a disordered alloy, made by putting other elements into a structure from the Materials Project or the Crystallography Open Database and relaxing it with the learned potential PET-OMat", "slab": {"atoms": 48, "thickness_A": 14.6, "surface_cell": {"a": 5.96, "b": 5.96, "gamma": 120.0}}}, "ground_state": {"method": "r²SCAN", "program": "dft", "energy_above_hull_meV_per_atom": 72, "magnetic_order": "none"}, "notes_on_the_results": {"notes": ["The cut breaks 55.3 Ti–Ti (2.98 Å), 39.0 Ti–N (2.11 to 2.17 Å) and 9.8 Al–Ti (2.98 Å) bonds per nm², for the two new faces together."]}, "run_times": {"this_property": ["The learned potential PET-OMat, first guess at the structure, which DFT may not use (16 atoms): 8 s on 4 vCPUs (Intel Xeon).", "The learned potential PET-OMat, screening and relaxations of candidate slabs, 4 runs: from 44 s (at most 112 atoms, 1 face) to 76 s (at most 112 atoms, 7 faces) on 16 vCPUs, summing to 4.0 min.", "r²SCAN relaxation in a fixed cell, 5 runs (cell with vacuum): from 23 s (48 atoms, 49 k-points, 5 steps) to 3.8 min (80 atoms, 28 k-points, 6 steps) on 16 vCPUs (AMD EPYC), summing to 12 min.", "r²SCAN single point, 6 runs: from 23 s (16 atoms, 1,600 k-points) to 4.1 min (80 atoms, 60 k-points, cell with vacuum) on 16 vCPUs (AMD EPYC), summing to 14 min.", "r²SCAN single point, 2 runs (16 atoms): 58 s (1,400 k-points) and 2.0 min (1,560 k-points) on 4 vCPUs (AMD EPYC).", "Together these used 8.3 vCPU-hours.", "These runs were for 5 cuts of its faces together."]}}